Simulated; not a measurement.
{"fragment": "CHCCHCCH", "formula": "C5H3", "face": "CoAl(110)", "about": "Part of a network of reactions for the thermal atomic layer deposition of CoAl on itself. The slab was cut from the crystal at rev-vdW-DF2's lattice (a = 2.839 Å), and is 6.2 Å thick, with its lowest 50% of atoms held and Al and Co outermost. It's the face that NiAl and RhAl have lowest in rev-vdW-DF2, and its surface energy is 5% above that of CoAl's own lowest, (210), at the middle of the film's range of chemical potentials. In rev-vdW-DF2's tests of this slab with Cl, CO and an adatom, a finer k-mesh than the energies' moved an energy of adsorption by up to 0.02 eV (0.8%), a wider cell (where the site was the same) by 0.006 eV (0.3%), and more held layers by 0.04 eV (1.9%), where the percentages are of those energies' mean size. The clean slab has no moment in rev-vdW-DF2, but r²SCAN+rVV10 has a magnetic state that is 41 meV an atom lower, which isn't used.", "method": "Plane-wave PAW DFT. rev-vdW-DF2 made the structures and vibrations, from starts that learned potentials proposed, and r²SCAN+rVV10, optB88-vdW and RPBE are single points on those structures. optB88-vdW is close kin to rev-vdW-DF2, so their agreement shows little, and RPBE has no dispersion, so it binds large fragments too weakly. A star marks what is adsorbed. Each fragment is alone in its cell on a clean face, where a film that grows is crowded and rough. Energies are electronic, with no zero-point energy unless they say so. The slab is Al32Co32, with its lowest 32 atoms held, in a cell of 0.91 nm² by 22.5 Å, with a dipole correction. Its k-mesh is 2×2 shifted for structures and 3×3 shifted for energies, which are extrapolated from a Gaussian smearing of 0.2 eV. Each energy had a search for lower electronic states. rev-vdW-DF2's also tested for a magnet, and the other methods have spin only where it found one. Free molecules and solids were relaxed in rev-vdW-DF2 too, in cells and meshes of their own, and each method has one cutoff for them and the slab. Atoms count as bonded within 1.22 times the sum of their covalent radii plus 0.1 Å, and hollows of different stacking aren't told apart. Wavenumbers are with the slab held still, so by the reduced mass the stretch of a bond to one of its atoms is too low, by up to about half where that atom is much the lighter.", "search": "The learned potential PET-MAD relaxed 112 starts, which were made by docking it at random sites. It then tried 96 changes to the lowest. Another learned potential relaxed 144 more starts. DFT relaxed 2 of the proposed structures.", "known_errors": ["Against 9 binding energies of H, O and small molecules on Ru, Rh and Ir, derived from measurements, the mean absolute error was 0.33 eV (29% of the mean size) in rev-vdW-DF2, 0.49 (43%) in r²SCAN+rVV10, 0.33 (29%) in optB88-vdW and 0.29 (25%) in RPBE. In rev-vdW-DF2, all of them were too strong. RPBE's error is mostly that of NH₃ and two alkanes, which it binds too weakly or not at all. In rev-vdW-DF2, 7 differences between them of over 0.2 eV (0.61 on average) were 25% off, and 100% had the right sign. So rev-vdW-DF2 missed our pass mark (0.2 eV and 25%, with differences under 50% off and 85% right in sign). Trends between faces are barely tested. No measured case had a halogen, a precursor or a large ligand, or was on Mo or a compound.", "A random 75 early fragments were searched again, about three times as hard and from another seed. In rev-vdW-DF2 that found a state over 0.1 eV lower (3% of a mean formation energy) in 6 of them, by at most 0.8 eV. The larger ones among them had had about 50 to 65 starts on PET-MAD, where later ones have 112."], "first_starts_that_became_something_else_on_PET-MAD": {"CHCCHCC* + H*": 1, "cyclo[CCHCCHCH]*": 1}, "formation_energy_eV": {"reaction": "5 CH4(g) → CHCCHCCH* + 8.5 H2(g)", "rev-vdW-DF2": 5.28, "r²SCAN+rVV10": 5.67, "optB88-vdW": 5.45, "RPBE": 6.99, "range": "1.71 eV, 29% of their mean size (0.39 eV without RPBE)", "signs": "agree"}, "in_rev-vdW-DF2": {"bonded": "C to 1 Al and 2 Co (×2); C to 1 Al and 1 Co (×2); C to 1 Al", "bonds_to_the_slab_Å": {"C1–Co(s)": [2.03, 2.08], "C1–Al(s)": [2.15], "C3–Co(s)": [1.93], "C3–Al(s)": [2.12], "C4–Al(s)": [2.39], "C6–Co(s)": [1.93], "C6–Al(s)": [2.12], "C7–Co(s)": [2.03, 2.08], "C7–Al(s)": [2.15]}, "own_bonds_Å": {"C1–H2": 1.1, "C1–C3": 1.38, "C3–C4": 1.42, "C4–H5": 1.1, "C4–C6": 1.42, "C6–C7": 1.38, "C7–H8": 1.1}, "bader_charge_e": -2.23, "bader_charges_e": {"C1": -0.65, "H2": 0.07, "C3": -0.55, "C4": -0.02, "H5": 0.06, "C6": -0.55, "C7": -0.65, "H8": 0.07}, "work_function_eV": {"clean": 5.0, "with_it": 4.4}, "d_band_centre_of_the_bonded_atoms_when_clean_eV": -0.72, "largest_move_of_a_slab_atom_Å": 0.3, "wavenumbers_cm-1": "146 235 265 272 314 352 405 452 490 540 579 714 715 732 960 1002 1034 1048 1222 1415 1482 2976 2978 3008", "poses_and_their_eV_above_it_on_the_structures_mesh": [["C to 1 Al and 2 Co (×2); C to 1 Al and 1 Co (×2); C to 1 Al", 0.0], ["C to 1 Al and 2 Co (×2); C to 1 Al and 1 Co (×2)", 0.21]], "structure_Å": "C1 0.00 0.00 1.40; H2 -0.52 0.38 2.29; C3 0.86 -1.08 1.39; C4 1.98 -1.61 2.09; H5 2.37 -1.06 2.95; C6 2.85 -2.49 1.39; C7 4.15 -2.94 1.40; H8 4.69 -3.30 2.29; Al(s) -1.33 0.88 -0.04; Co(s) 1.14 0.76 -0.09; Co(s) -0.34 -1.41 -0.09; Al(s) 2.07 -1.47 -0.30; Co(s) 2.94 -3.73 -0.09; Al(s) 5.43 -3.90 -0.04; Co(s) 4.49 -1.61 -0.09"}, "run_times": ["a search for a fragment's poses with the learned potential PET-MAD (72 atoms): 596 s on 16 vCPUs (AMD EPYC).", "relaxations with a learned potential, and not DFT (72 atoms): 24 s on one shared H100.", "rev-vdW-DF2 relaxation of a slab, 3 runs (64 to 72 atoms): 17 to 61 s each on 16 vCPUs (AMD EPYC).", "rev-vdW-DF2 single point on a slab, with a search for lower electronic states, 3 runs (64 to 72 atoms): 11 to 477 s each on 16 vCPUs (AMD EPYC).", "r²SCAN+rVV10 single point on a slab, with a search for lower electronic states, 2 runs (64 to 72 atoms): 62 to 124 s each on 16 vCPUs (AMD EPYC).", "optB88-vdW single point on a slab, with a search for lower electronic states, 2 runs (64 to 72 atoms): 23 to 26 s each on 16 vCPUs (AMD EPYC).", "RPBE single point on a slab, with a search for lower electronic states, 2 runs (64 to 72 atoms): 15 to 32 s each on 16 vCPUs (AMD EPYC).", "rev-vdW-DF2 force constants of an adsorbate by finite differences in the DFT code, 2 runs (72 atoms): 201 to 303 s each on 16 vCPUs (AMD EPYC, Intel Xeon)."]}